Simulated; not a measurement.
{"material": "amorphous SiO₂/largely crystalline HfO₂ with an oxide layer of 50% B and 50% Y", "family": "dipole layers between amorphous silica and largely crystalline hafnia", "design": {"dopant": "B", "codopant": "Y", "share": 50}, "added_cations_1e14_per_cm2": {"B": 3.63, "Y": 3.63}, "method": "Learned potentials made this structure. NEP89 quenched the two films, and PET-MAD relaxed them, and then, with every mass set to 25 u, melted the middle of the stack at 5000 K, held it at 3200 K for 4.5 ps, cooled it to 1400 K in 9 ps and then to 100 K, and relaxed it. r²SCAN at 500 eV (PAW, Γ point, dipole correction) then relaxed it for up to 12 steps, towards 0.12 eV/Å. Atoms tagged 0 stayed where the potentials put them, and those tagged 2 moved as one body. The undoped stacks' and crystalline oxides' values were calculated beforehand in the DFT code, with the same PAW files. A threshold shift is the vacuum step of a blank, which is the same stack with a layer of HfO₂, less this stack's.", "check_against_measurements": "This method missed its check: for six elements, differences between mean shifts were 0.32 V off, where 0.25 was allowed and predicting no change gives 0.44. That supports a large change's direction, and not its size. The other quantities are unchecked. No measured shift was compared for B. Measured with Y alone, in other stacks: −0.14 V for 0.1 nm of its oxide, and −0.22 V for 0.7 nm (Zheng et al., IEEE Transactions on Electron Devices, 2022).", "limits": "There is no silicon channel, gate metal or fixed charge, and the layer was put at the interface by hand. The potentials have no explicit long-range electrostatics. PET-MAD's energies favour large dipoles more than r²SCAN's do, so it probably exaggerates differences between layers. The slab's free faces can set its gap. The melt's height is fixed by an assumed volume for each oxide, which the added thickness mostly repeats.", "note": "This is one small glass. Its step scatters from glass to glass by 0.6 to 1.2 V, depending on the layer, so only the mean of many is a prediction. A state's shares are as the DFT code divides it among the atoms, and another division would give other shares.", "zero_of_the_shifts": "The blank only adds HfO₂ to HfO₂, which should shift nothing, yet its vacuum step lies 0.26 ± 0.05 V from that of the stack with no layer, for an unknown cause. So the zero of these shifts is unsure by about that much, and those from the blank were mostly more negative than the measured ones. This layer's mean shift is negative from the blank and positive from the stack with no layer, so the calculation doesn't show which way it moves a threshold.", "threshold_shift_of_all_cells_V": {"mean": -0.194, "standard_error": 0.08, "cells": 128, "mean_from_the_stack_with_no_layer": 0.071}, "r2SCAN": {"vacuum_step_hafnia_less_silica_eV": -0.803, "slab_gap_eV": 4.087, "highest_filled_state_shares": {"O": 0.96, "Si": 0.0, "Hf": 0.04, "B": 0.0, "Y": 0.0}, "lowest_empty_state_shares": {"O": 0.37, "Si": 0.0, "Hf": 0.6, "B": 0.01, "Y": 0.02}, "threshold_shift_V": -0.147, "largest_force_left_eV_per_angstrom": 0.074, "dopants": {"B": {"effective_coordination_number": 3.19, "oxygen_bond_angstrom": 1.4, "share_of_its_oxygens_on_Si": 0.23, "share_of_its_oxygens_on_Hf": 0.77}, "Y": {"effective_coordination_number": 4.68, "oxygen_bond_angstrom": 2.215, "share_of_its_oxygens_on_Si": 0.43, "share_of_its_oxygens_on_Hf": 0.67}}, "Si_O_Si_bridges": 41, "oxygens_on_one_Si": 14, "O_O_bonds": 0}, "structure_from_the_learned_potentials": {"cell_angstrom": [10.5, 10.5, 29.0], "elements": "O O O O Si O O Si O O O Si O O Si O O Si O O O O O O O O O O Si O Si O Si O O Si O Si O O O O Si O Si O O Si O O Si Si Si O O Si O O O O O Si Si O Si Si O Si Si Si O O O O O O O O O O Hf Hf Hf Hf Hf O Hf O O Hf Hf O O O O O O O O Hf O O O Hf Hf O Hf O O Hf Hf O Hf O O Hf O O O O O O Hf O O Hf Hf Hf O O Hf Hf Hf O Hf O O O O O O O O O O O O O O B O O B O Y O O Y Y Y B O B O", "tags": "01000010101100001000110010110110011101110110101010101000111111100011011021212121222121112212122222112212122111122221211112211211211122221111122111111111111111111111", "positions_angstrom": [[1.927, 1.31, 7.763], [8.807, 5.771, 12.269], [3.949, 4.829, 5.992], [0.362, 1.265, 5.642], [1.901, 1.433, 6.13], [4.692, 8.739, 5.507], [6.402, 7.108, 11.846], [2.369, 4.428, 6.121], [8.431, 0.331, 13.02], [0.579, 6.617, 7.565], [2.162, 6.954, 13.162], [3.215, 7.664, 12.183], [9.398, 4.539, 7.342], [5.057, 4.369, 8.192], [8.849, 8.543, 6.187], [2.846, 0.21, 5.615], [8.394, 8.344, 12.53], [0.757, 1.27, 8.879], [10.086, 7.746, 5.466], [2.122, 8.178, 5.986], [5.784, 3.968, 15.242], [7.568, 3.768, 12.356], [7.41, 8.107, 5.554], [7.438, 3.297, 8.568], [5.466, 2.592, 10.252], [5.612, 6.641, 6.801], [5.155, 7.839, 9.573], [0.25, 5.068, 9.7], [5.364, 5.053, 6.761], [2.408, 8.572, 11.095], [2.714, 2.658, 12.367], [6.166, 9.104, 7.626], [8.04, 3.655, 7.091], [0.143, 9.673, 11.979], [9.846, 3.71, 11.795], [9.091, 8.384, 9.371], [9.86, 1.13, 8.074], [9.025, 9.78, 11.958], [5.671, 0.737, 12.158], [0.569, 2.537, 9.804], [2.357, 2.89, 5.568], [8.62, 9.704, 10.315], [8.025, 7.005, 11.659], [6.804, 4.389, 6.28], [1.024, 9.237, 10.675], [1.598, 4.3, 7.577], [3.291, 1.529, 11.336], [5.981, 8.136, 6.318], [8.257, 4.467, 17.46], [1.528, 5.65, 5.367], [4.842, 1.151, 10.845], [9.491, 1.085, 6.487], [6.053, 3.816, 9.348], [8.904, 10.156, 6.036], [3.611, 9.394, 7.813], [0.962, 7.053, 6.048], [1.926, 3.813, 11.558], [0.158, 8.224, 9.743], [8.297, 7.146, 10.068], [1.226, 0.052, 9.794], [6.099, 5.214, 10.223], [4.612, 0.16, 16.308], [5.365, 6.621, 10.645], [8.875, 8.168, 7.761], [4.966, 9.235, 8.704], [0.256, 5.11, 8.081], [3.937, 6.429, 11.352], [0.528, 3.837, 10.73], [3.306, 9.262, 6.214], [2.037, 6.446, 14.686], [4.956, 0.023, 9.686], [8.444, 2.309, 6.267], [2.622, 6.575, 23.571], [4.291, 8.547, 12.953], [2.618, 1.326, 23.574], [6.161, 0.051, 19.977], [6.12, 9.015, 23.63], [9.294, 2.433, 19.517], [4.367, 1.365, 21.62], [2.615, 5.499, 19.893], [9.621, 5.204, 22.1], [4.37, 2.618, 23.204], [0.872, 7.867, 23.201], [4.715, 6.719, 19.345], [7.869, 7.868, 23.201], [0.335, 0.502, 14.724], [0.68, 6.407, 19.543], [9.624, 10.366, 19.97], [7.87, 1.368, 21.619], [0.871, 2.617, 23.202], [0.808, 1.273, 19.521], [2.621, 9.016, 23.633], [0.303, 10.376, 17.99], [0.872, 4.089, 21.813], [0.866, 1.366, 21.618], [2.621, 3.766, 23.631], [9.619, 6.572, 23.572], [7.868, 6.617, 21.617], [8.066, 9.369, 15.425], [8.805, 0.681, 15.153], [6.119, 6.574, 23.572], [9.621, 3.763, 23.625], [8.212, 1.395, 17.127], [2.623, 10.454, 22.105], [7.16, 8.303, 16.858], [6.12, 1.325, 23.574], [6.12, 5.204, 22.101], [5.524, 0.813, 17.521], [9.594, 5.299, 19.949], [7.953, 4.042, 19.563], [6.41, 2.513, 16.801], [7.87, 9.34, 21.814], [6.12, 10.454, 22.104], [9.621, 9.012, 23.625], [6.121, 3.766, 23.628], [7.892, 0.857, 19.128], [4.368, 6.615, 21.615], [6.201, 5.259, 19.971], [3.41, 10.172, 17.295], [1.014, 5.508, 17.8], [6.748, 2.643, 18.857], [4.37, 4.088, 21.814], [4.37, 7.866, 23.202], [7.042, 1.708, 15.01], [8.647, 6.786, 16.843], [7.871, 2.618, 23.202], [5.136, 5.739, 15.951], [3.411, 3.186, 15.232], [4.37, 9.338, 21.815], [3.236, 8.201, 19.232], [2.667, 4.285, 18.099], [4.371, 9.962, 19.187], [9.622, 10.454, 22.102], [0.874, 9.34, 21.815], [2.621, 5.203, 22.101], [7.87, 4.09, 21.813], [5.467, 9.47, 15.702], [5.66, 8.351, 18.485], [4.317, 3.445, 17.123], [6.536, 6.099, 17.484], [2.558, 0.202, 19.92], [9.621, 1.322, 23.574], [0.869, 6.615, 21.617], [0.043, 8.194, 18.904], [10.042, 2.649, 14.778], [2.201, 7.636, 15.746], [4.223, 1.337, 15.282], [1.796, 2.848, 19.075], [3.979, 5.978, 17.671], [0.555, 1.787, 14.395], [3.98, 3.248, 13.196], [1.785, 2.245, 13.741], [8.71, 4.392, 12.14], [1.813, 3.412, 16.368], [1.804, 8.742, 17.452], [3.343, 5.37, 14.993], [6.212, 7.174, 15.169], [10.338, 4.395, 16.158], [6.167, 2.584, 13.26], [6.21, 8.929, 13.651], [9.828, 9.484, 18.723], [8.449, 9.4, 18.209], [7.856, 5.79, 17.254], [0.674, 5.632, 14.786]]}, "structure_after_r2SCAN": {"cell_angstrom": [10.5, 10.5, 29.0], "elements": "O O O O Si O O Si O O O Si O O Si O O Si O O O O O O O O O O Si O Si O Si O O Si O Si O O O O Si O Si O O Si O O Si Si Si O O Si O O O O O Si Si O Si Si O Si Si Si O O O O O O O O O O Hf Hf Hf Hf Hf O Hf O O Hf Hf O O O O O O O O Hf O O O Hf Hf O Hf O O Hf Hf O Hf O O Hf O O O O O O Hf O O Hf Hf Hf O O Hf Hf Hf O Hf O O O O O O O O O O O O O O B O O B O Y O O Y Y Y B O B O", "tags": "01000010101100001000110010110110011101110110101010101000111111100011011021212121222121112212122222112212122111122221211112211211211122221111122111111111111111111111", "positions_angstrom": [[1.927, 1.31, 7.763], [8.864, 5.832, 12.332], [3.949, 4.829, 5.992], [0.362, 1.265, 5.642], [1.901, 1.433, 6.13], [4.692, 8.739, 5.507], [6.46, 7.123, 11.8], [2.369, 4.428, 6.121], [8.592, 0.441, 12.849], [0.579, 6.617, 7.565], [2.109, 7.033, 12.919], [3.265, 7.681, 12.023], [9.398, 4.539, 7.342], [5.057, 4.369, 8.192], [8.849, 8.543, 6.187], [2.846, 0.21, 5.615], [8.419, 8.42, 12.463], [0.757, 1.27, 8.879], [10.086, 7.746, 5.466], [2.122, 8.178, 5.986], [5.816, 4.103, 14.991], [7.693, 3.8, 12.104], [7.41, 8.107, 5.554], [7.438, 3.297, 8.568], [5.522, 2.614, 10.275], [5.612, 6.641, 6.801], [5.187, 7.86, 9.573], [0.259, 5.089, 9.689], [5.364, 5.053, 6.761], [2.547, 8.591, 10.878], [2.834, 2.68, 12.205], [6.166, 9.104, 7.626], [8.04, 3.655, 7.091], [0.243, 9.543, 11.935], [10.034, 3.838, 11.867], [9.164, 8.374, 9.344], [9.86, 1.13, 8.074], [9.144, 9.799, 11.878], [5.752, 0.696, 12.09], [0.522, 2.544, 9.796], [2.357, 2.89, 5.568], [8.726, 9.714, 10.249], [8.087, 7.035, 11.659], [6.804, 4.389, 6.28], [1.104, 9.204, 10.594], [1.598, 4.3, 7.577], [3.35, 1.481, 11.23], [5.981, 8.136, 6.318], [8.239, 4.432, 17.119], [1.528, 5.65, 5.367], [4.906, 1.143, 10.794], [9.491, 1.085, 6.487], [6.079, 3.833, 9.339], [8.904, 10.156, 6.036], [3.611, 9.394, 7.813], [0.962, 7.053, 6.048], [2.076, 3.828, 11.368], [0.243, 8.217, 9.641], [8.395, 7.141, 10.074], [1.233, 0.082, 9.807], [6.169, 5.241, 10.171], [4.801, 0.261, 16.047], [5.427, 6.623, 10.61], [8.875, 8.168, 7.761], [4.966, 9.235, 8.704], [0.256, 5.11, 8.081], [3.996, 6.393, 11.29], [0.606, 3.863, 10.694], [3.306, 9.262, 6.214], [2.1, 6.491, 14.44], [5.03, 0.051, 9.622], [8.444, 2.309, 6.267], [2.812, 6.603, 23.243], [4.327, 8.551, 12.817], [2.808, 1.354, 23.246], [6.346, 0.049, 19.663], [6.31, 9.043, 23.302], [9.499, 2.478, 19.217], [4.557, 1.393, 21.292], [2.821, 5.544, 19.579], [9.81, 5.232, 21.772], [4.56, 2.646, 22.876], [1.061, 7.895, 22.874], [4.884, 6.727, 18.99], [8.059, 7.896, 22.873], [0.507, 0.56, 14.573], [0.87, 6.473, 19.229], [9.811, 10.389, 19.662], [8.059, 1.396, 21.291], [1.06, 2.645, 22.874], [0.982, 1.302, 19.205], [2.81, 9.044, 23.305], [0.443, 10.428, 17.656], [1.061, 4.117, 21.486], [1.056, 1.394, 21.29], [2.81, 3.795, 23.303], [9.808, 6.6, 23.244], [8.057, 6.645, 21.289], [8.207, 9.477, 15.192], [8.966, 0.784, 14.991], [6.308, 6.602, 23.244], [9.81, 3.791, 23.297], [8.39, 1.455, 16.907], [2.812, 10.482, 21.777], [7.33, 8.357, 16.572], [6.31, 1.353, 23.246], [6.31, 5.232, 21.773], [5.723, 0.895, 17.244], [9.788, 5.34, 19.613], [8.147, 4.07, 19.286], [6.568, 2.67, 16.609], [8.059, 9.369, 21.486], [6.31, 10.482, 21.776], [9.81, 9.04, 23.297], [6.31, 3.794, 23.3], [8.066, 0.882, 18.86], [4.558, 6.643, 21.287], [6.389, 5.293, 19.635], [3.583, 10.271, 17.012], [1.185, 5.545, 17.522], [6.917, 2.659, 18.66], [4.56, 4.116, 21.486], [4.559, 7.894, 22.874], [7.253, 1.917, 14.82], [8.755, 6.737, 16.569], [8.06, 2.646, 22.874], [5.206, 5.928, 15.556], [3.586, 3.246, 15.002], [4.56, 9.367, 21.487], [3.411, 8.227, 18.89], [2.836, 4.302, 17.829], [4.543, 9.997, 18.887], [9.811, 10.482, 21.774], [1.064, 9.368, 21.487], [2.81, 5.231, 21.774], [8.059, 4.118, 21.485], [5.63, 9.533, 15.476], [5.827, 8.38, 18.164], [4.46, 3.366, 16.908], [6.584, 6.128, 17.124], [2.722, 0.213, 19.595], [9.81, 1.35, 23.246], [1.059, 6.643, 21.289], [0.232, 8.246, 18.592], [10.207, 2.71, 14.612], [2.416, 7.668, 15.483], [4.426, 1.391, 14.968], [1.972, 2.882, 18.819], [4.111, 5.988, 17.321], [0.716, 1.844, 14.238], [4.132, 3.279, 12.96], [1.927, 2.294, 13.566], [8.836, 4.462, 12.094], [1.97, 3.495, 16.104], [1.974, 8.837, 17.139], [3.409, 5.414, 14.642], [6.408, 7.282, 14.842], [10.448, 4.47, 15.964], [6.305, 2.638, 13.064], [6.255, 9.095, 13.404], [10.001, 9.524, 18.413], [8.624, 9.411, 17.922], [7.89, 5.781, 16.922], [0.713, 5.741, 14.604]]}, "run_times": ["melt and quench of 2 cells with the learned potential PET-MAD, 64 runs (164 atoms): 2,114 to 5,485 s each on 4 vCPUs (AMD EPYC, Intel Xeon).", "r²SCAN relaxation, 128 runs (164 atoms): 118 to 1,173 s each on 16 vCPUs (AMD EPYC, Intel Xeon).", "HSE06 single point, 4 runs (164 atoms): 602 to 1,145 s each on 16 vCPUs (Intel Xeon)."]}